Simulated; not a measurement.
{"formula": "Sr2Mg6Ag3", "space_group": "P-62m", "property": "electric field gradients and quadrupole couplings", "method": {"name": "r²SCAN", "program": "dft", "known_error": "In our tests on 74 crystals, 83 quadrupole couplings of various elements lay typically 10% from the measured ones, and within 25% four times in five, though small ones can be far off."}, "notes": ["The gradients are for atoms at rest. Vzz is the tensor's principal value of largest size. A coupling is the size of eQVzz/h, for the isotope's tabulated quadrupole moment Q (Stone, IAEA, INDC(NDS)-0833, 2021). A site's number counts its element's sites in the structure's order."], "caution": "Some of these results are doubtful; see the notes after them.", "values": {"sites": {"Sr": {"Vzz_1e21_V_per_m2": -0.49, "asymmetry": 0.0, "isotope": "87Sr", "quadrupole_coupling_size_MHz": 3.64, "highest_NQR_line_MHz": 0.606}, "Mg1": {"Vzz_1e21_V_per_m2": 0.54, "asymmetry": 0.36, "Vzz_axis": "at right angles to c", "isotope": "25Mg", "quadrupole_coupling_size_MHz": 2.62, "highest_NQR_line_MHz": 0.766}, "Mg2": {"Vzz_1e21_V_per_m2": 0.6, "asymmetry": 0.92, "Vzz_axis": "along c", "isotope": "25Mg", "quadrupole_coupling_size_MHz": 2.88, "highest_NQR_line_MHz": 0.772}, "Ag": {"Vzz_1e21_V_per_m2": -3.04, "asymmetry": 0.59}}}, "structure": {"cell": {"a": 8.561, "c": 4.535}, "sites": [["Sr", "2c", "1/3", "2/3", 0], ["Mg", "3f", 0.2035, 0, 0], ["Mg", "3g", 0.7141, 0, 0.5], ["Ag", "3g", 0.3843, 0, 0.5]], "relaxed_in": "r²SCAN", "starting_structure": "a calculated one from the Alexandria database"}, "ground_state": {"method": "r²SCAN", "program": "dft", "energy_above_hull_meV_per_atom": 93, "magnetic_order": "none"}, "notes_on_the_results": {"notes": ["At Mg1, a coarser mesh of k-points changes the gradient by 15%.", "At Sr and Ag, a coarser mesh of k-points may change the gradient by up to a quarter, or by 0.04 × 10²¹ V/m² where it is small.", "Where the asymmetry is near 1, Vzz's sign and axis say little."]}, "run_times": {"this_property": ["r²SCAN single point with electric field gradients (11 atoms, 896 k-points): 11 s on 16 vCPUs (AMD EPYC).", "r²SCAN single point with electric field gradients (11 atoms, 396 k-points): 37 s on 4 vCPUs (Intel Xeon).", "Together these used 5.4 vCPU-minutes."]}}